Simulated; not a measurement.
{"material": "amorphous Hf₅₂Si₃₂La₁₆ oxide", "nominal_atomic_percent": {"Hf": 17.81, "La": 5.48, "O": 65.75, "Si": 10.96}, "how_its_cells_were_made": "The learned potential PET-MAD-S 1.6 cooled 6 melts of about 101 atoms (starting temperature 4200 to 4400 K) at 92 to 98 K/ps, with its pressure corrected to DFT's, to 45% of their starting temperature, and then to 300 K in a few ps. VASP, in r²SCAN+rVV10 without spin, then relaxed each glass's atoms and volume at 0 K. Springs kept the hot anions from pairing. So fast a quench leaves more disorder than a real glass has, and the composition may really crystallise or unmix.", "cell": "Number 5 of 6. One cell's values scatter about the glass's.", "atoms_in_the_cell": {"Hf": 18, "La": 6, "O": 67, "Si": 11}, "structure": {"method": "A learned potential's quench, last relaxed in r²SCAN+rVV10 by our DFT code.", "cubic_cell_side_angstrom": 11.069, "positions_angstrom": {"Hf": [[9.19, 10.48, 7.94], [3.9, 2.52, 4.83], [7.86, 7.7, 7.24], [8.6, 4.4, 8.29], [0.98, 8.04, 1.08], [2.64, 5.26, 0.39], [5.75, 4.94, 2.99], [5.88, 9.84, 8.66], [7.21, 1.41, 6.02], [3.06, 7.68, 9.1], [3.61, 7.35, 2.64], [1.88, 7.63, 6.04], [3.08, 4.69, 7.7], [0.16, 6.06, 8.36], [5.21, 7.34, 5.39], [9.54, 10.06, 0.75], [6.32, 8.25, 0.15], [4.42, 10.6, 6.03]], "La": [[3.82, 10.46, 0.77], [9.24, 8.25, 4.13], [6.92, 1.81, 2.09], [1.38, 10.41, 4.05], [5.61, 2.16, 8.95], [0.45, 3.94, 5.22]], "O": [[9.23, 0.75, 6.41], [6.93, 4.18, 9.68], [4.45, 11.02, 7.99], [9.14, 9.06, 6.52], [0.39, 2.4, 2.13], [1.23, 7.8, 8.03], [2.79, 3.03, 8.94], [4.12, 1.41, 10.53], [8.39, 1.64, 4.32], [4.01, 5.44, 1.94], [6.18, 3.95, 1.2], [1.72, 6.47, 2.02], [8.68, 2.4, 8.68], [8.2, 8.77, 0.46], [7.31, 3.43, 6.62], [0.11, 10.49, 8.36], [7.8, 9.04, 8.75], [3.25, 0.67, 4.83], [10.35, 4.32, 7.3], [5.5, 3.02, 3.68], [2.78, 9.43, 6.06], [3.75, 6.7, 7.29], [9.07, 3.32, 2.2], [2.81, 7.33, 11.06], [9.32, 0.78, 1.73], [7.29, 1.72, 10.84], [10.06, 10.51, 4.21], [10.2, 5.23, 3.84], [2.56, 3.09, 3.33], [0.52, 8.23, 4.83], [2.12, 5.65, 9.28], [2.76, 3.56, 6.05], [1.56, 0.92, 10.11], [9.84, 4.97, 9.79], [0.09, 1.66, 4.84], [7.68, 5.28, 3.17], [7.05, 5.74, 7.47], [11.06, 6.98, 10.6], [5.66, 8.83, 6.84], [2.34, 0.71, 2.1], [2.5, 2.94, 0.61], [5.05, 8.1, 9.47], [6.33, 10.97, 4.98], [7.27, 7.41, 5.35], [5.2, 1.75, 6.27], [3.23, 7.03, 4.62], [5.47, 6.87, 3.43], [9.95, 2.42, 10.95], [4.43, 4.76, 10.42], [5.5, 5.17, 5.32], [5.0, 4.12, 7.64], [1.37, 5.64, 6.69], [9.4, 6.65, 7.87], [5.89, 10.23, 10.6], [4.86, 9.17, 4.28], [0.34, 9.82, 10.94], [6.51, 6.3, 0.16], [9.16, 0.1, 10.0], [0.71, 4.64, 0.43], [7.46, 9.44, 3.1], [9.5, 5.76, 1.32], [5.46, 0.03, 2.5], [4.92, 8.47, 1.48], [7.14, 0.35, 7.8], [10.52, 8.84, 2.07], [2.37, 9.03, 2.23], [2.5, 9.62, 9.58]], "Si": [[6.08, 10.06, 3.59], [9.15, 4.91, 2.68], [2.68, 2.09, 10.23], [10.03, 2.23, 1.47], [6.18, 4.63, 6.67], [9.76, 0.88, 4.85], [8.73, 1.69, 10.12], [10.5, 5.54, 0.08], [6.01, 4.82, 10.86], [1.11, 10.48, 9.61], [2.0, 2.27, 2.07]]}}, "density": {"method": "The volume that VASP's r²SCAN+rVV10 gave after the learned potential's quench.", "known_error": "It was 4% from the measured density (root mean square) in 45 oxide glasses and dense films.", "g_per_cm3": 6.65}, "thermal_conductivity": {"method": "Calculated by the harmonic theory of Allen and Feldman, in r²SCAN+rVV10 without spin, by our plane-wave PAW DFT code. That relaxed the cell's atoms again at its volume, to 0.003 eV/Å, and found its force constants by perturbation theory, at 500 eV and Γ. They were interpolated to 4×4×4 wavevectors, with the long-ranged forces of the Born charges. A mode's diffusivity sums its couplings to the others by the heat flux, and we gave that sum's delta function a Gaussian's standard deviation of 1.2 meV, which is four spacings of the lower half of the modes. The modes have Bose–Einstein statistics, and the structure is frozen at every temperature. Anharmonicity, the long free paths of sound waves, any electrons' heat and a film's interfaces are left out.", "known_error": "It usually reads low, and it failed its check on films. For about 55 bulk oxide glasses at room temperature, it gave a median 0.8 of the measured value, and 0.65 to 1.1 for eight in ten. About a quarter of those were measured as diffusivities, which we multiplied by our own heat capacities. For 19 oxide and nitride films the median was 0.8 too, but that range was 0.5 to 1.6, and it predicted the changes between one laboratory's films no better than assuming none. In–Zn and In–Ga–Zn oxides read 0.45 to 0.75, and no oxide of Hf or Zr could be checked. Other temperatures are nearly unchecked, and the cold values can be much lower still, as Si₃N₄'s was at 100 K.", "at_300_k_w_per_m_k": 0.694, "along_x_y_and_z_at_300_k_w_per_m_k": [0.737, 0.654, 0.69], "by_temperature_w_per_m_k": {"100 K": 0.371, "150 K": 0.494, "200 K": 0.583, "250 K": 0.647, "300 K": 0.694, "400 K": 0.754, "500 K": 0.788, "600 K": 0.81}}, "dielectric_response": {"method": "Perturbation theory in r²SCAN+rVV10 by our DFT code, on a shifted 2×2×2 mesh, with the ions' part from the harmonic modes at Γ. One soft mode can dominate that part in a cell.", "known_error": "These weren't themselves checked against measurements. In 356 oxide cells both constants were a median 2% above those of a method in VASP, whose static constant erred by about 25% against measured oxides. That one was 1.6 to 1.8 times too high for five of nine films with much La or Zr, and only 0.4 to 0.6 of the four highest measured constants, those of Nb₂O₅, SrTa₂O₆, LaLuO₃ and a bismuth borate.", "electronic_dielectric_constant": 3.61, "static_dielectric_constant": 14.2, "mean_born_charges_e": {"Hf": 4.73, "La": 4.23, "O": -2.22, "Si": 3.47}}, "run_times": ["r²SCAN+rVV10 relaxation, perturbation theory with a field and Allen–Feldman sums in our DFT code (102 atoms): 870 s on 16 vCPUs (AMD EPYC)."]}